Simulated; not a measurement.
{"material": "amorphous SiO₂/largely crystalline HfO₂ with an oxide layer of 75% Mg and 25% B", "family": "dipole layers between amorphous silica and largely crystalline hafnia", "design": {"dopant": "Mg", "codopant": "B", "share": 25}, "added_cations_1e14_per_cm2": {"B": 1.81, "Mg": 5.44}, "method": "Learned potentials made this structure. NEP89 quenched the two films, and PET-MAD relaxed them, and then, with every mass set to 25 u, melted the middle of the stack at 5000 K, held it at 3200 K for 4.5 ps, cooled it to 1400 K in 9 ps and then to 100 K, and relaxed it. r²SCAN at 500 eV (PAW, Γ point, dipole correction) then relaxed it for up to 12 steps, towards 0.12 eV/Å. Atoms tagged 0 stayed where the potentials put them, and those tagged 2 moved as one body. The undoped stacks' and crystalline oxides' values were calculated beforehand in the DFT code, with the same PAW files. A threshold shift is the vacuum step of a blank, which is the same stack with a layer of HfO₂, less this stack's.", "check_against_measurements": "This method missed its check: for six elements, differences between mean shifts were 0.32 V off, where 0.25 was allowed and predicting no change gives 0.44. That supports a large change's direction, and not its size. The other quantities are unchecked.", "limits": "There is no silicon channel, gate metal or fixed charge, and the layer was put at the interface by hand. The potentials have no explicit long-range electrostatics. PET-MAD's energies favour large dipoles more than r²SCAN's do, so it probably exaggerates differences between layers. The slab's free faces can set its gap. The melt's height is fixed by an assumed volume for each oxide, which the added thickness mostly repeats.", "note": "This is one small glass. Its step scatters from glass to glass by 0.6 to 1.2 V, depending on the layer, so only the mean of many is a prediction. A state's shares are as the DFT code divides it among the atoms, and another division would give other shares.", "zero_of_the_shifts": "The blank only adds HfO₂ to HfO₂, which should shift nothing, yet its vacuum step lies 0.26 ± 0.05 V from that of the stack with no layer, for an unknown cause. So the zero of these shifts is unsure by about that much, and those from the blank were mostly more negative than the measured ones. This layer's mean shift is negative from the blank and positive from the stack with no layer, so the calculation doesn't show which way it moves a threshold.", "threshold_shift_of_all_cells_V": {"mean": -0.248, "standard_error": 0.075, "cells": 127, "mean_from_the_stack_with_no_layer": 0.017}, "r2SCAN": {"vacuum_step_hafnia_less_silica_eV": -2.646, "slab_gap_eV": 2.415, "highest_filled_state_shares": {"Si": 0.05, "O": 0.94, "Hf": 0.0, "Mg": 0.01, "B": 0.0}, "lowest_empty_state_shares": {"Si": 0.0, "O": 0.42, "Hf": 0.58, "Mg": 0.01, "B": 0.0}, "threshold_shift_V": 1.38, "largest_force_left_eV_per_angstrom": 0.057, "dopants": {"B": {"effective_coordination_number": 2.96, "oxygen_bond_angstrom": 1.379, "share_of_its_oxygens_on_Si": 0.33, "share_of_its_oxygens_on_Hf": 0.67}, "Mg": {"effective_coordination_number": 3.85, "oxygen_bond_angstrom": 2.019, "share_of_its_oxygens_on_Si": 0.55, "share_of_its_oxygens_on_Hf": 0.65}}, "Si_O_Si_bridges": 39, "oxygens_on_one_Si": 18, "O_O_bonds": 0}, "structure_from_the_learned_potentials": {"cell_angstrom": [10.5, 10.5, 28.0], "elements": "Si O Si O O O O O O Si O O Si O O O Si O O O Si O O O Si O O O O O Si O Si Si Si Si Si Si O O O O O Si Si O O O Si O O Si O Si Si O O Si O Si O O O O Si O O O O O Si O O O O Hf O O O O Hf O O Hf O Hf Hf O O O O O Hf O Hf O Hf O Hf Hf Hf O Hf O Hf O Hf O Hf O O Hf O O Hf O Hf O O O O O O Hf Hf Hf Hf O O O O Hf O O O O O O O O O Hf O O O Mg O Mg O O O Mg B O B Mg O O O Mg Mg", "tags": "11010110011110111000000011111010111100011100100100101001100110111001000112222112122212121111211211121212221122211211221112111221122222221111221211111111111111111", "positions_angstrom": [[9.247, 4.815, 13.707], [10.404, 1.345, 11.275], [9.562, 9.841, 6.391], [0.815, 8.622, 12.234], [8.583, 8.67, 5.783], [8.514, 6.031, 9.584], [8.96, 5.174, 12.168], [3.155, 3.699, 7.946], [9.185, 4.072, 5.686], [9.518, 5.318, 10.63], [3.459, 10.253, 12.678], [1.181, 10.324, 9.459], [8.189, 7.656, 9.418], [2.905, 9.26, 7.678], [3.8, 9.997, 10.0], [5.676, 3.605, 9.694], [2.438, 9.426, 9.267], [1.441, 1.63, 7.381], [7.373, 2.01, 5.865], [2.531, 6.176, 7.396], [7.741, 3.559, 6.317], [5.068, 5.57, 7.675], [2.299, 7.861, 5.455], [6.284, 1.317, 8.137], [1.299, 8.152, 16.668], [1.546, 2.805, 9.683], [9.472, 8.543, 9.467], [4.081, 3.933, 11.861], [7.34, 1.578, 13.046], [8.574, 0.166, 7.408], [8.395, 1.738, 14.268], [7.752, 3.458, 7.972], [4.459, 9.845, 11.449], [6.796, 2.614, 9.041], [4.875, 4.645, 10.65], [7.304, 0.845, 11.558], [7.122, 0.737, 6.88], [2.515, 6.272, 5.778], [0.587, 4.054, 7.401], [2.383, 8.708, 17.813], [8.445, 10.252, 11.448], [3.705, 5.431, 9.819], [2.121, 0.061, 5.477], [1.067, 1.28, 5.812], [6.153, 7.296, 11.746], [4.037, 5.784, 5.301], [10.129, 0.573, 5.478], [2.199, 7.954, 10.013], [3.575, 5.255, 8.23], [0.416, 9.106, 6.902], [2.324, 6.578, 12.355], [7.108, 8.424, 6.482], [8.376, 8.303, 14.575], [5.492, 5.781, 6.115], [1.964, 9.177, 6.352], [9.511, 0.51, 14.256], [4.874, 8.276, 11.708], [1.657, 3.068, 8.118], [7.347, 8.009, 8.041], [0.436, 2.777, 10.861], [7.226, 7.886, 10.737], [6.373, 9.893, 6.322], [0.346, 6.229, 10.748], [9.798, 3.785, 10.228], [1.329, 7.401, 11.251], [0.985, 2.749, 5.103], [1.237, 5.369, 5.23], [7.51, 1.933, 10.335], [6.233, 7.219, 5.849], [6.572, 4.59, 5.789], [0.334, 4.105, 5.8], [5.812, 5.765, 11.342], [1.918, 8.882, 15.356], [2.366, 8.254, 21.076], [0.602, 3.32, 22.891], [4.114, 7.14, 21.363], [5.86, 5.733, 20.877], [3.143, 2.823, 14.254], [0.503, 7.065, 19.27], [7.619, 0.513, 22.828], [6.156, 0.751, 17.058], [4.11, 3.324, 22.89], [0.609, 0.511, 22.834], [4.108, 1.889, 21.365], [8.47, 3.891, 18.784], [0.614, 7.137, 21.37], [2.361, 6.091, 18.74], [7.606, 3.323, 22.887], [2.466, 3.716, 16.376], [10.246, 8.495, 16.899], [8.865, 3.293, 14.182], [9.508, 5.756, 16.842], [9.357, 4.473, 22.464], [9.335, 0.118, 17.833], [5.642, 3.479, 18.625], [2.353, 0.477, 20.879], [0.497, 4.69, 16.251], [3.612, 5.039, 14.72], [9.338, 2.086, 18.242], [2.356, 4.472, 22.464], [2.268, 2.859, 18.294], [5.858, 3.004, 21.069], [3.1, 10.411, 18.851], [4.107, 5.764, 22.831], [0.604, 1.886, 21.362], [4.121, 8.572, 22.891], [9.316, 5.62, 18.756], [2.339, 0.972, 17.501], [5.859, 4.474, 22.458], [7.614, 8.573, 22.889], [5.865, 8.257, 21.068], [3.983, 9.019, 16.027], [7.08, 1.771, 18.696], [9.357, 5.733, 20.884], [5.931, 7.132, 18.327], [4.108, 8.076, 14.361], [9.367, 9.725, 22.46], [9.368, 8.254, 21.076], [6.193, 5.278, 18.005], [4.806, 9.897, 18.003], [5.759, 0.318, 11.546], [0.619, 8.57, 22.897], [0.952, 4.596, 18.449], [2.54, 4.618, 12.845], [8.838, 9.764, 15.938], [7.61, 1.889, 21.358], [5.867, 9.722, 22.46], [7.934, 7.265, 19.095], [10.285, 2.882, 16.726], [5.862, 0.48, 20.877], [7.605, 5.765, 22.836], [7.614, 7.14, 21.364], [4.111, 0.513, 22.833], [2.356, 3.001, 21.079], [9.363, 0.48, 20.873], [2.351, 5.728, 20.881], [3.614, 4.393, 18.729], [7.168, 9.438, 16.895], [4.129, 7.09, 19.238], [6.615, 7.152, 13.364], [0.608, 5.762, 22.841], [2.366, 9.722, 22.465], [3.953, 1.868, 19.269], [9.356, 3.007, 21.071], [0.305, 5.002, 14.254], [10.131, 10.259, 12.472], [1.124, 3.536, 12.123], [5.02, 6.48, 14.758], [0.605, 2.036, 19.267], [5.167, 7.4, 16.549], [4.811, 0.241, 15.47], [9.456, 8.84, 18.84], [7.835, 7.164, 14.117], [8.281, 5.903, 14.457], [3.197, 3.79, 15.204], [2.507, 8.527, 13.378], [1.694, 6.538, 16.753], [5.296, 2.628, 16.961], [7.733, 1.289, 15.733], [4.065, 1.152, 13.888], [9.831, 10.378, 9.813]]}, "structure_after_r2SCAN": {"cell_angstrom": [10.5, 10.5, 28.0], "elements": "Si O Si O O O O O O Si O O Si O O O Si O O O Si O O O Si O O O O O Si O Si Si Si Si Si Si O O O O O Si Si O O O Si O O Si O Si Si O O Si O Si O O O O Si O O O O O Si O O O O Hf O O O O Hf O O Hf O Hf Hf O O O O O Hf O Hf O Hf O Hf Hf Hf O Hf O Hf O Hf O Hf O O Hf O O Hf O Hf O O O O O O Hf Hf Hf Hf O O O O Hf O O O O O O O O O Hf O O O Mg O Mg O O O Mg B O B Mg O O O Mg Mg", "tags": "11010110011110111000000011111010111100011100100100101001100110111001000112222112122212121111211211121212221122211211221112111221122222221111221211111111111111111", "positions_angstrom": [[9.216, 5.091, 13.63], [10.411, 1.453, 11.311], [9.562, 9.841, 6.391], [0.81, 8.734, 12.206], [8.583, 8.67, 5.783], [8.573, 6.119, 9.515], [8.919, 5.433, 12.099], [3.155, 3.699, 7.946], [9.185, 4.072, 5.686], [9.556, 5.444, 10.589], [3.475, 10.492, 12.56], [1.195, 10.42, 9.463], [8.22, 7.732, 9.39], [2.905, 9.26, 7.678], [3.829, 10.154, 9.913], [5.734, 3.631, 9.732], [2.454, 9.53, 9.244], [1.441, 1.63, 7.381], [7.373, 2.01, 5.865], [2.531, 6.176, 7.396], [7.741, 3.559, 6.317], [5.068, 5.57, 7.675], [2.299, 7.861, 5.455], [6.284, 1.317, 8.137], [1.316, 8.631, 16.528], [1.534, 2.856, 9.689], [9.481, 8.644, 9.453], [4.151, 3.956, 11.871], [7.372, 1.793, 12.933], [8.574, 0.166, 7.408], [8.409, 2.011, 14.149], [7.752, 3.458, 7.972], [4.485, 10.02, 11.36], [6.809, 2.621, 9.021], [4.918, 4.694, 10.648], [7.354, 0.938, 11.515], [7.122, 0.737, 6.88], [2.515, 6.272, 5.778], [0.587, 4.054, 7.401], [2.357, 9.215, 17.693], [8.461, 10.309, 11.496], [3.705, 5.425, 9.826], [2.121, 0.061, 5.477], [1.067, 1.28, 5.812], [6.132, 7.432, 11.685], [4.037, 5.784, 5.301], [10.129, 0.573, 5.478], [2.255, 8.073, 10.022], [3.575, 5.255, 8.23], [0.416, 9.106, 6.902], [2.378, 6.732, 12.331], [7.108, 8.424, 6.482], [8.278, 8.584, 14.55], [5.492, 5.781, 6.115], [1.964, 9.177, 6.352], [9.516, 0.78, 14.21], [4.876, 8.443, 11.623], [1.657, 3.068, 8.118], [7.347, 8.009, 8.041], [0.449, 2.878, 10.881], [7.25, 7.957, 10.702], [6.373, 9.893, 6.322], [0.41, 6.318, 10.722], [9.807, 3.89, 10.277], [1.357, 7.518, 11.232], [0.985, 2.749, 5.103], [1.237, 5.369, 5.23], [7.621, 1.945, 10.251], [6.233, 7.219, 5.849], [6.572, 4.59, 5.789], [0.334, 4.105, 5.8], [5.771, 5.888, 11.339], [1.949, 9.326, 15.21], [2.398, 8.835, 20.956], [0.635, 3.902, 22.771], [4.147, 7.722, 21.243], [5.893, 6.315, 20.757], [3.104, 3.116, 14.253], [0.531, 7.636, 19.156], [7.651, 1.095, 22.708], [6.123, 1.201, 16.9], [4.143, 3.906, 22.769], [0.642, 1.093, 22.714], [4.141, 2.471, 21.244], [8.509, 4.348, 18.687], [0.647, 7.719, 21.249], [2.409, 6.634, 18.614], [7.639, 3.905, 22.767], [2.438, 4.166, 16.306], [10.256, 8.932, 16.74], [8.84, 3.567, 14.083], [9.537, 6.25, 16.752], [9.39, 5.054, 22.344], [9.33, 0.543, 17.719], [5.648, 3.947, 18.439], [2.386, 1.058, 20.759], [0.506, 5.168, 16.14], [3.675, 5.326, 14.62], [9.332, 2.524, 18.111], [2.389, 5.054, 22.344], [2.269, 3.387, 18.22], [5.891, 3.586, 20.949], [3.087, 10.914, 18.73], [4.14, 6.346, 22.71], [0.637, 2.468, 21.242], [4.154, 9.154, 22.771], [9.371, 6.066, 18.658], [2.306, 1.499, 17.432], [5.892, 5.056, 22.338], [7.647, 9.154, 22.769], [5.898, 8.838, 20.948], [4.009, 9.436, 15.864], [7.068, 2.271, 18.507], [9.39, 6.314, 20.763], [5.983, 7.641, 18.204], [4.124, 8.415, 14.264], [9.4, 10.307, 22.34], [9.401, 8.836, 20.956], [6.223, 5.772, 17.911], [4.76, 10.416, 17.849], [5.795, 0.471, 11.482], [0.652, 9.151, 22.776], [0.962, 5.139, 18.373], [2.6, 4.762, 12.764], [8.766, 10.098, 15.853], [7.642, 2.47, 21.238], [5.9, 10.304, 22.339], [7.979, 7.75, 18.994], [10.252, 3.383, 16.631], [5.895, 1.062, 20.757], [7.638, 6.347, 22.716], [7.647, 7.721, 21.243], [4.144, 1.095, 22.712], [2.388, 3.582, 20.959], [9.396, 1.061, 20.753], [2.384, 6.31, 20.761], [3.63, 4.941, 18.593], [7.106, 9.822, 16.872], [4.164, 7.658, 19.121], [6.579, 7.371, 13.315], [0.641, 6.343, 22.721], [2.399, 10.304, 22.344], [3.98, 2.412, 19.151], [9.389, 3.589, 20.951], [0.268, 5.307, 14.158], [10.149, 10.381, 12.478], [1.164, 3.666, 12.116], [4.997, 6.809, 14.698], [0.592, 2.579, 19.162], [5.144, 7.812, 16.458], [4.843, 0.646, 15.281], [9.514, 9.254, 18.704], [7.792, 7.425, 14.072], [8.275, 6.178, 14.402], [3.209, 4.128, 15.154], [2.531, 8.782, 13.258], [1.727, 7.022, 16.624], [5.263, 3.094, 16.786], [7.705, 1.619, 15.603], [4.052, 1.501, 13.663], [9.839, 10.473, 9.797]]}, "run_times": ["melt and quench of 2 cells with the learned potential PET-MAD, 64 runs (161 atoms): 2,740 to 5,607 s each on 4 vCPUs (AMD EPYC, Intel Xeon).", "r²SCAN relaxation, 128 runs (161 atoms): 110 to 922 s each on 16 vCPUs (AMD EPYC, Intel Xeon).", "HSE06 single point, 4 runs (161 atoms): 529 to 701 s each on 16 vCPUs (AMD EPYC, Intel Xeon)."]}